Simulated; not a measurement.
{"formula": "BaAu2Zn2In", "space_group": "P-3m1", "property": "Bader charges", "method": {"name": "r²SCAN, with Bader's analysis of the density", "program": "our DFT code", "known_error": "In our tests on over 100 crystals, our DFT code's and VASP's mean charges of an element differed by 0.01 e in the median, and by about 0.3 e at most, in perchlorates, where our DFT code's match a calculation with all the electrons."}, "notes": ["A Bader charge is not an oxidation state: in a salt it's usually smaller, and in an alloy it also counts how the atoms share the space.", "Our own script averages the atoms' charges, and gives any maximum of the density on a bond between two like atoms of a non-metal or metalloid to those atoms.", "Electrons between the atoms, as in an electride, count as an atom's unless the density has a maximum there.", "The values leave out spin–orbit coupling."], "structure": {"cell": {"a": 4.517, "c": 7.824}, "sites": [["Ba", "1a", 0, 0, 0], ["Au", "2d", "1/3", "2/3", 0.3094], ["Zn", "2d", "1/3", "2/3", 0.6868], ["In", "1b", 0, 0, 0.5]], "relaxed_in": "r²SCAN", "starting_structure": "a calculated one from the Alexandria database"}, "values": {"mean_charges_e": {"Ba": 1.32, "Au": -1.09, "Zn": 0.17, "In": 0.52}, "mean_basin_volumes_Å3": {"Ba": 28.4, "Au": 28.2, "Zn": 17.2, "In": 19.0}}, "ground_state": {"method": "r²SCAN", "program": "our DFT code", "energy_above_hull_meV_per_atom": 70, "magnetic_order": "none"}, "run_times": {"this_property": ["Our DFT code, r²SCAN single point with Bader charges (6 atoms, 847 k-points): 19 s on 4 vCPUs (AMD EPYC)."]}}